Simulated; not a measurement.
{"formula": "CdGeAs2", "space_group": "I-42d", "property": "Seebeck coefficient against doping and temperature", "of": {"carriers": "electrons"}, "method": {"name": "Boltzmann equation at a constant relaxation time, on HSE06's bands with spin–orbit coupling, as our own script fitted them to its levels and r²SCAN's", "program": "The DFT code and BoltzTraP2 26.3.1", "known_error": "In our tests on five undoped semimetals at 300 K, it had the wrong sign in two, and missed the measured coefficients by 8 to 79 μV/K, while it gave another, Fe₂VAl, a false gap of about 1 eV. In our tests on 16 doped crystals with gaps under 1 eV in r²SCAN, it missed 66 measured coefficients by 20 μV/K in the median, and nine in ten by under 70."}, "notes": ["BoltzTraP2 interpolated the bands from 122 k-points that symmetry leaves distinct, and misses further points near the edges by about 2 meV.", "The undoped values hang on the gap, and the coefficient above all on the assumption that electrons and holes have the same relaxation time. At 300 and 600 K they hold only for a perfect crystal, since a real one's defects can outnumber so few carriers. At 300 K the coefficient can be tens of μV/K off, since the sums count no state over 18 kT from the Fermi level.", "Each mass is that of one parabolic band with as many electrons and the same conductivity or Seebeck coefficient. Those are of the electrons alone, and count the undoped crystal's own among them.", "The values without an axis are for grains of all orientations side by side.", "While one sign of carrier conducts, the coefficient depends on how the relaxation time changes with energy, and not on its length. The second set of values has scattering in proportion to the density of states, which in doped crystals missed measurements by more, nearly always falling short, and sometimes had the wrong sign.", "Doping only moves the Fermi level in the static crystal's bands, which is crude at 10²¹ per cm³. Phonon drag and polarons are left out, and whether the crystal can be so doped or so heated isn't calculated."], "caution": "Some of these results are doubtful; see the notes after them.", "structure": {"cell": {"a": 5.956, "c": 11.243}, "sites": [["Cd", "4a", 0, 0, 0], ["Ge", "4b", 0, 0, 0.5], ["As", "8d", 0.2784, 0.25, 0.125]], "relaxed_in": "r²SCAN+rVV10", "starting_structure": "a calculated one from the Materials Project"}, "values": {"net_doping_per_cm3": [1e+18, 1e+19, 1e+20, 1e+21], "seebeck_coefficient_microvolt_per_K": {"300 K": [-120, -37, null, null], "600 K": [-202, -75, null, null], "900 K": [-247, -113, null, null]}, "seebeck_coefficient_with_scattering_by_density_of_states_microvolt_per_K": {"300 K": [-71, -7, null, null], "600 K": [-136, -19, null, null], "900 K": [-180, -39, null, null]}, "seebeck_coefficient_by_axis_microvolt_per_K": {"a": {"300 K": [-122, -38, null, null], "600 K": [-204, -77, null, null], "900 K": [-249, -115, null, null]}, "c": {"300 K": [-118, -37, null, null], "600 K": [-199, -73, null, null], "900 K": [-243, -110, null, null]}}, "conductivity_over_relaxation_time_1e18_per_ohm_m_s": {"300 K": [0.53, 3.5, null, null], "600 K": [0.47, 3.3, null, null], "900 K": [0.43, 3.1, null, null]}, "conductivity_over_relaxation_time_by_axis_1e18_per_ohm_m_s": {"a": {"300 K": [0.48, 3.3, null, null], "600 K": [0.43, 3.1, null, null], "900 K": [0.4, 2.9, null, null]}, "c": {"300 K": [0.62, 3.9, null, null], "600 K": [0.54, 3.7, null, null], "900 K": [0.5, 3.5, null, null]}}, "undoped_seebeck_coefficient_microvolt_per_K": {"300 K": -569, "600 K": -325, "900 K": -220}, "undoped_seebeck_coefficient_with_scattering_by_density_of_states_microvolt_per_K": {"300 K": -873, "600 K": -442, "900 K": -286}, "undoped_seebeck_coefficient_by_axis_microvolt_per_K": {"a": {"300 K": -687, "600 K": -337, "900 K": -220}, "c": {"300 K": -416, "600 K": -308, "900 K": -220}}, "undoped_conductivity_over_relaxation_time_1e18_per_ohm_m_s": {"300 K": 2.3e-05, "600 K": 0.012, "900 K": 0.13}, "undoped_conductivity_over_relaxation_time_by_axis_1e18_per_ohm_m_s": {"a": {"300 K": 2e-05, "600 K": 0.011, "900 K": 0.12}, "c": {"300 K": 3e-05, "600 K": 0.014, "900 K": 0.15}}, "undoped_carriers_of_each_sign_per_cm3": {"300 K": 31000000000000.0, "600 K": 2.1e+16, "900 K": 2.7e+17}, "fermi_level_above_the_conduction_band_bottom_eV": {"300 K": [0.07, 0.28, null, null], "600 K": [0.03, 0.27, null, null], "900 K": [-0.02, 0.24, null, null]}, "conductivity_mass_in_electron_masses": {"300 K": [0.053, 0.081, null, null], "600 K": [0.06, 0.084, null, null], "900 K": [0.069, 0.09, null, null]}, "seebeck_mass_in_electron_masses": {"300 K": [0.045, 0.058, null, null], "600 K": [0.049, 0.06, null, null], "900 K": [0.054, 0.065, null, null]}, "highest_power_factor_over_relaxation_time_1e10_W_per_m_K2_s": {"300 K": 0.77, "600 K": 2.1, "900 K": 4.8}, "doping_at_that_power_factor_per_cm3": {"300 K": 8e+17, "600 K": 3e+18, "900 K": 4e+19}, "seebeck_coefficient_at_that_power_factor_microvolt_per_K": {"300 K": -134, "600 K": -134, "900 K": -76}, "with_a_coefficient_of_at_least_100_microvolt_per_K": {"highest_power_factor_over_relaxation_time_1e10_W_per_m_K2_s": {"900 K": 4.0}, "doping_at_that_power_factor_per_cm3": {"900 K": 1e+19}, "seebeck_coefficient_at_that_power_factor_microvolt_per_K": {"900 K": -113}}, "gap_of_these_bands_eV": 0.52}, "ground_state": {"method": "r²SCAN+rVV10", "program": "dft", "energy_above_hull_meV_per_atom": 0, "magnetic_order": "none"}, "notes_on_the_results": {"notes": ["The bands are r²SCAN's, corrected by a fit to HSE06's own levels at 36 k-points. Near the edges the fit misses a point that is left out of it by about 3 meV, on average.", "The bands have a gap of 0.52 eV, against a gap of 0.13 eV in r²SCAN with spin–orbit coupling. HSE06 was made self-consistent on a thin k-mesh, which can widen a narrow gap by about 0.05 eV.", "Within 0.3 eV of their bottom, the conduction bands have minima at Γ (one valley).", "The undoped crystal's own electrons and holes change the coefficient by 10 μV/K or more up to 10¹⁸ per cm³ at 900 K, and the second set's often at heavier doping and lower temperature too. Those values hang on the gap, and on giving electrons and holes the same relaxation time.", "A null Seebeck coefficient at one doping is where the Fermi level would lie over 0.5 eV beyond the gap, which wasn't calculated.", "The highest power factor is sought among the dopings of 10¹⁷ to 10²¹ per cm³ that give the coefficient the carriers' own sign, and leave the Fermi level within 0.5 eV of the gap. At 900 K it is still rising at one of those limits. At 900 K its coefficient is under 100 μV/K in size, so the carriers' own conduction of heat would leave a poor thermoelectric.", "The remaining notes are on the crystal's structure and ground state.", "In r²SCAN+rVV10, a gap as narrow as this crystal's is often half the real one, or less."]}, "run_times": {"this_property": ["r²SCAN single point, 2 runs (8 atoms): 9 s (75 k-points) and 12 s (200 k-points) on 4 vCPUs (AMD EPYC).", "r²SCAN single point with band energies, 3 runs (8 atoms, 147 k-points): from 10 s (bands at 3 k-points) to 40 s (bands at 70 k-points) on 4 vCPUs, summing to 61 s.", "r²SCAN+SOC single point with band energies, 5 runs (8 atoms, 5×5×5 k-mesh): from 18 s (bands at 16 k-points) to 63 s (bands at 72 k-points) on 16 vCPUs, summing to 3.1 min.", "Gaussian-process model of a hybrid's correction to the bands, 3 runs: 1 s each on 4 vCPUs (AMD EPYC), summing to 3 s.", "HSE06+SOC single point with band energies, 2 runs (8 atoms, 16 k-points, light settings): 3.6 min (bands at 13 k-points) and 4.8 min (bands at 18 k-points) on 16 vCPUs (AMD EPYC).", "BoltzTraP2, band interpolation and Boltzmann transport (8 atoms, 10 bands, 122 irreducible k-points): 7 s on 4 vCPUs (AMD EPYC).", "BoltzTraP2, band interpolation and search for valleys (8 atoms, 10 bands, 122 irreducible k-points): 7 s on 4 vCPUs (AMD EPYC).", "Together these used 3.2 vCPU-hours."]}}